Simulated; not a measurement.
{"formula": "CaLa6Y5", "space_group": "C2/m", "property": "a calculation that gave no result", "of": {"calculation": "a calculation of field gradients", "settings": {"element": "La", "spin_orbit": false}}, "method": {"name": "a calculation of field gradients, for the crystal as relaxed in r²SCAN", "program": "dft"}, "notes": ["The remaining notes are on the crystal's structure and ground state.", "r²SCAN can give a metal moments that are too large, or that the real one lacks, and can choose the wrong order."], "caution": "The crystal's structure or ground state is in some doubt; see the notes after the results.", "structure": {"cell": {"a": 12.255, "b": 11.184, "c": 6.447, "beta": 100.12}, "sites": [["Ca", "2a", 0, 0, 0], ["La", "4i", 0.2512, 0, 0.7466], ["La", "8j", 0.2487, 0.3323, 0.7504], ["Y", "2d", 0, 0.5, 0.5], ["Y", "4g", 0, 0.3382, 0], ["Y", "4h", 0, 0.1723, 0.5]], "relaxed_in": "r²SCAN", "starting_structure": "a calculated one from the Alexandria database"}, "ground_state": {"method": "r²SCAN", "program": "dft", "energy_above_hull_meV_per_atom": 41, "magnetic_order": "ferrimagnetic", "kind_of_order_is_decided_in_this_method": false}, "notes_on_the_results": {"notes": ["The electrons settled in another state when they were calculated again.", "The remaining notes are on the crystal's structure and ground state.", "In its magnetic order, a distortion shifts atoms by up to 0.02 Å, which is averaged out in the structure that is given."]}, "run_times": {"this_calculation": ["r²SCAN single point with electric field gradients, 2 runs (24 atoms, 120 k-points, spin-polarised): 14 to 26 min each on 16 vCPUs (AMD EPYC)."]}}